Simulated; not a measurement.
{"formula": "Ba4Os6O18Cl", "space_group": "I23", "property": "Mössbauer parameters", "of": {"nucleus": "189Os"}, "method": {"name": "r²SCAN", "program": "dft", "known_error": "These runs use the DFT code's usual PAW data, as the ground state did."}, "notes": ["The parameters are for atoms at rest. Velocities are for the γ ray of 36.2 keV. The coupling is eQVzz, for the ground level's tabulated quadrupole moment Q of +860 mb (Stone, IAEA, INDC(NDS)-0833, 2021).", "The hyperfine field rests on the calculated magnetic order, leaves out its orbital and dipolar parts, which can be as large, and isn't given as a value. It has hardly been tested at this nucleus, and may be several times off.", "The isomer shift is against a source of ¹⁸⁹Ir, from the density at the nucleus by a straight line that is fitted to the measured shifts of 5 sites. So few sites, none of them in an alloy, make the known error itself unsure, and three of them are complex ions, which we calculated in salts of our own choice. We haven't compared this nucleus's calculated couplings with measured ones.", "Spin–orbit coupling is left out, which can move the gradients at and beside Os. In our tests it moved some heavy elements' by next to nothing, and Bi's in Bi₂Se₃ by over half.", "The gradients are those of the magnetic state, whose order, uneven filling of the orbitals or slight distortion can give a site a gradient or an asymmetry that the structure's symmetry forbids.", "The gradient at Os depends on how its open d shell is filled, which spin–orbit coupling, left out here, can change. In our tests on four salts of Fe with nearly degenerate d orbitals, the splittings were mostly 1.6 to 3 times too large.", "The remaining notes are on the crystal's structure and ground state.", "Without a U, r²SCAN can turn an insulating oxide or halide with moments into a metal.", "The magnetic orders were compared without spin–orbit coupling, which is strong on Os, and can change which is lowest.", "r²SCAN can give a metal moments that are too large, or that the real one lacks, and can choose the wrong order."], "values": {"sites": {"Os": {"isomer_shift_mm_per_s": 0.08, "quadrupole_coupling_mm_per_s": 7.81, "Vzz_1e21_V_per_m2": 11.0, "asymmetry": 0.1, "Vzz_axis": "along ⟨100⟩", "contact_hyperfine_field_T": null}}}, "structure": {"cell": {"a": 9.399}, "sites": [["Ba", "8c", 0.1852, 0.1852, 0.1852], ["Os", "12e", 0.1365, 0.5, 0], ["O", "12d", 0.3404, 0, 0], ["O", "24f", 0.0114, 0.2915, 0.6402], ["Cl", "2a", 0, 0, 0]], "relaxed_in": "r²SCAN", "starting_structure": "a calculated one from the Materials Project"}, "ground_state": {"method": "r²SCAN", "program": "dft", "energy_above_hull_meV_per_atom": 0, "magnetic_order": "antiferromagnetic"}, "notes_on_the_results": {"notes": ["At Os the calculation gives a contact hyperfine field of size 46.0 T.", "By Löwdin's projections in the DFT code, Os's d orbitals hold 5.88 electrons, and dxy + dx²−y² − (dxz + dyz)/2 − dz² is +0.11, with z along the axis of Vzz. These counts move charge from anions to cations, so they compare only between sites with like neighbours, and to about 0.03 electron. A positive imbalance makes Vzz more positive, but uneven p orbitals, which aren't counted, often outweigh it."]}, "run_times": {"this_property": ["r²SCAN single point with electric field gradients (58 atoms, 128 k-points, spin-polarised): 2.4 min on 16 vCPUs (Intel Xeon).", "r²SCAN single point with electric field gradients on a coarser k-mesh as a check (58 atoms, 5×5×5 k-mesh, spin-polarised): 2.1 min on 16 vCPUs (Intel Xeon).", "r²SCAN single point (58 atoms, 108 k-points, spin-polarised): 3.5 min on 16 vCPUs (AMD EPYC).", "Together these used 2.1 vCPU-hours."]}}